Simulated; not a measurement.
{"formula": "CsLaI4", "space_group": "Cmc2_1", "property": "electric field gradients and quadrupole couplings", "method": {"name": "r²SCAN+rVV10", "program": "dft", "known_error": "In our tests on 74 crystals, 83 quadrupole couplings of various elements lay typically 10% from the measured ones, and within 25% four times in five, though small ones can be far off."}, "notes": ["The gradients are for atoms at rest. Vzz is the tensor's principal value of largest size. A coupling is the size of eQVzz/h, for the isotope's tabulated quadrupole moment Q (Stone, IAEA, INDC(NDS)-0833, 2021). A site's number counts its element's sites in the structure's order.", "Spin–orbit coupling is left out, which can move the gradients at and beside I. In our tests it moved some heavy elements' by next to nothing, and Bi's in Bi₂Se₃ by over half.", "The remaining notes are on the crystal's structure and ground state.", "The gap of a halide in r²SCAN+rVV10 is typically 25 to 35% too narrow, by our tests.", "With spin–orbit coupling a gap in r²SCAN+rVV10 is usually too narrow, so it needn't be nearer the real one than the gap without."], "structure": {"cell": {"a": 6.375, "b": 22.129, "c": 8.561}, "sites": [["Cs", "4a", 0, 0.1507, 0], ["La", "4a", 0, 0.4015, 0.0602], ["I", "4a", 0, 0.0844, 0.562], ["I", "4a", 0, 0.2894, 0.2715], ["I", "4a", 0, 0.3304, 0.7568], ["I", "4a", 0, 0.4672, 0.4009]], "relaxed_in": "r²SCAN+rVV10", "starting_structure": "a calculated one from the Alexandria database"}, "values": {"sites": {"Cs": {"Vzz_1e21_V_per_m2": 3.95, "asymmetry": 0.48, "isotope": "133Cs", "quadrupole_coupling_size_MHz": 0.328, "highest_NQR_line_MHz": 0.069}, "La": {"Vzz_1e21_V_per_m2": 6.63, "asymmetry": 0.33, "isotope": "139La", "quadrupole_coupling_size_MHz": 33.0, "highest_NQR_line_MHz": 7.0}, "I1": {"Vzz_1e21_V_per_m2": 18.8, "asymmetry": 0.21, "Vzz_axis": "along a (towards a neighbouring La)", "isotope": "127I", "quadrupole_coupling_size_MHz": 313, "highest_NQR_line_MHz": 93.1}, "I2": {"Vzz_1e21_V_per_m2": 6.75, "asymmetry": 0.67, "Vzz_axis": "towards a neighbouring La", "isotope": "127I", "quadrupole_coupling_size_MHz": 112, "highest_NQR_line_MHz": 31.4}, "I3": {"Vzz_1e21_V_per_m2": 6.15, "asymmetry": 0.31, "Vzz_axis": "towards a neighbouring La", "isotope": "127I", "quadrupole_coupling_size_MHz": 102, "highest_NQR_line_MHz": 30.1}, "I4": {"Vzz_1e21_V_per_m2": 15.3, "asymmetry": 0.1, "Vzz_axis": "at 22° to its shortest bond (to La)", "isotope": "127I", "quadrupole_coupling_size_MHz": 255, "highest_NQR_line_MHz": 76.4}}}, "ground_state": {"method": "r²SCAN+rVV10", "program": "dft", "energy_above_hull_meV_per_atom": 70, "magnetic_order": "none"}, "notes_on_the_results": {"notes": ["By Löwdin's projections, I1's p orbital along the axis of Vzz holds 1.67 electrons, and the two across it 1.85 each on average; I2's p orbital along the axis of Vzz holds 1.72 electrons, and the two across it 1.80 each on average; I4's p orbital along the axis of Vzz holds 1.69 electrons, and the two across it 1.84 each on average. These counts move charge from anions to cations, so they compare only between sites with like neighbours, and to about 0.03 electron. In our tests an imbalance of under 0.2 electron followed the gradient poorly."]}, "run_times": {"this_property": ["r²SCAN+rVV10 single point with electric field gradients (12 atoms, 72 k-points): 82 s on 4 vCPUs (Intel Xeon).", "r²SCAN+rVV10 single point (12 atoms, 72 k-points): 1.9 min on 4 vCPUs (Intel Xeon).", "Together these used 13 vCPU-minutes."]}}